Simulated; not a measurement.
{"material": "monolayer MoTe₂ on Ru(0001)", "family": "contacts to monolayer semiconductors", "design": {"channel": "MoTe2", "contact": "Ru", "face": null}, "system": "monolayer MoTe₂ on Ru(0001)", "channel": "MoTe₂", "contact": "Ru", "contact_structure": "hcp", "contact_face": "(0001)", "method": "One unstrained sheet on a slab of the contact, relaxed in r²SCAN+rVV10 by our DFT code, with 0.1 eV of Gaussian smearing, from a structure that the learned potential PET-MAD had chosen and relaxed. The free sheet's HSE06 band edges, with spin–orbit shifts from r²SCAN in VASP, are placed by the electrostatic potential at the sheet's innermost atoms. The values are the cells' weighted mean.", "check_against_measurements": {"summary": "Against published spectra of 18 monolayers on clean conductors (such as those of Bruix et al.), hole barriers were 0.20 eV off (root mean square, and 0.64 at worst), and the change from one channel to another 0.13 eV off, while three monolayer transistors' electron barriers (Xing et al. and Liu et al.) were 0.16 to 0.63 eV under the calculated ones. The change from one contact to another is much less sure: in those spectra it was 0.23 eV off, no better than predicting no change (0.20), and in devices, mostly of thicker flakes that were calculated as one sheet, it was 0.34 eV off against 0.42, a gain that rests on one laboratory's series, with only 5 of 14 large calculated changes measured at half their size or more. One more measured contact gave no result, as its relaxation didn't settle. A later comparison, with one spectrum each of MoSSe, WSSe, PtTe₂, phosphorene, arsenene and PbI₂ (such as that of Sakano et al.), was worse: their hole barriers were 0.38 eV off (0.73 for phosphorene), and a change of channel 0.41 eV, against 0.73 for predicting none. Beyond those, only the dichalcogenides of Mo and W, PtSe₂, InSe and GaSe were compared. The other properties, the metallic compounds and most of the other contacts weren't.", "properties": {"electron barrier": {"bar": "missed, with an error of 0.23 eV in a change of contact in spectra, against 0.20 for predicting no change, though it met the bar in devices and, over all the spectra, for a change of channel", "least_change_taken_as_resolved": "0.45 eV"}, "hole barrier": {"bar": "missed, with an error of 0.23 eV in a change of contact in spectra, against 0.20 for predicting no change, though it met the bar in devices and, over all the spectra, for a change of channel", "least_change_taken_as_resolved": "0.45 eV"}}, "failed": {"a barrier's change between two contacts, against spectra": "an error in a change of 0.23 eV, against a bar of 0.40 and 0.20 for predicting no change, though it beat that against devices"}}, "limits": "This is an ideal, clean and static contact to an undoped sheet, unlike a metal that is evaporated straight onto one. The free sheet's edges are moved rigidly, which leaves out the contact's screening of the gap and the mixing of their states. Barriers read from transistors can be far lower. Only pure Fe, Co and Ni have spin, and no charge density wave is looked for, though a contact's free top layer can relax into one. The sheet can shift one thin slab's work function by up to about 0.3 eV.", "caution": "Some of these results are doubtful; see the notes after them.", "definitions": "The electron barrier is the sheet's conduction edge less the Fermi level, and the hole barrier the Fermi level less its valence edge. The spacing is between the two facing planes of atoms. The work of separation parts the two without letting either relax.", "free_sheet": {"structure": "2H", "lattice_A": [3.539, 3.539], "ionisation_energy_eV": 5.079, "electron_affinity_eV": 3.703}, "values": {"electron_barrier_eV": 0.736, "hole_barrier_eV": 0.639, "work_function_of_slab_underside_eV": 5.186, "vacuum_level_change_on_adding_sheet_eV": -0.825, "rigid_work_of_separation_J_per_m2": 1.625, "spacing_between_outer_planes_A": 2.497}, "cells": [{"contact_thickness": "5 planes", "contact_strains": [-0.0079, -0.0079], "area_A2": 43.38, "weight": 0.5, "values": {"electron_barrier_eV": 0.753, "hole_barrier_eV": 0.623, "work_function_of_slab_underside_eV": 5.171, "vacuum_level_change_on_adding_sheet_eV": -0.792, "rigid_work_of_separation_J_per_m2": 1.645, "spacing_between_outer_planes_A": 2.49}, "largest_force_eV_per_A": 0.02, "structure_from_learned_potential": {"cell_A": [[7.078, 0.0, 0.0], [-3.539, 6.129, 0.0], [0.0, 0.0, 28.635]], "symbols": ["Mo", "Te", "Te", "Mo", "Te", "Te", "Mo", "Te", "Te", "Mo", "Te", "Te", "Ru", "Ru", "Ru", "Ru", "Ru", "Ru", "Ru", "Ru", "Ru", "Ru", "Ru", "Ru", "Ru", "Ru", "Ru", "Ru", "Ru", "Ru", "Ru", "Ru", "Ru", "Ru", "Ru", "Ru", "Ru", "Ru", "Ru", "Ru", "Ru", "Ru", "Ru", "Ru", "Ru", "Ru", "Ru"], "positions_A": [[3.787, 5.462, 19.832], [3.844, 7.469, 21.63], [3.83, 7.491, 17.952], [2.049, 8.396, 19.834], [2.077, 10.517, 21.56], [2.072, 10.515, 18.136], [7.459, 5.432, 19.828], [7.369, 7.435, 21.634], [7.363, 7.419, 17.938], [5.621, 8.464, 19.821], [5.632, 10.5, 21.627], [5.656, 10.501, 17.949], [0.003, 0.01, 15.461], [2.541, 0.871, 15.46], [0.501, 2.619, 15.462], [-1.511, 4.378, 15.504], [5.051, 1.745, 15.46], [3.033, 3.515, 15.464], [1.023, 5.25, 15.458], [-0.505, 1.459, 13.397], [2.022, 2.335, 13.397], [0.0, 4.086, 13.397], [-2.022, 5.838, 13.397], [4.55, 3.211, 13.397], [2.528, 4.962, 13.397], [4.044, 0.584, 13.397], [0.0, 0.0, 11.23], [2.528, 0.876, 11.23], [0.505, 2.627, 11.23], [-1.517, 4.378, 11.23], [5.055, 1.751, 11.23], [3.033, 3.502, 11.23], [1.011, 5.254, 11.23], [-0.505, 1.459, 9.067], [2.022, 2.335, 9.067], [0.0, 4.086, 9.067], [-2.022, 5.838, 9.067], [4.55, 3.211, 9.067], [2.528, 4.962, 9.067], [4.044, 0.584, 9.067], [0.0, 0.0, 7.0], [2.528, 0.876, 7.0], [0.505, 2.627, 7.0], [-1.517, 4.378, 7.0], [5.055, 1.751, 7.0], [3.033, 3.502, 7.0], [1.011, 5.254, 7.0]]}, "structure_after_dft": {"cell_A": [[7.078, 0.0, 0.0], [-3.539, 6.129, 0.0], [0.0, 0.0, 28.635]], "symbols": ["Mo", "Te", "Te", "Mo", "Te", "Te", "Mo", "Te", "Te", "Mo", "Te", "Te", "Ru", "Ru", "Ru", "Ru", "Ru", "Ru", "Ru", "Ru", "Ru", "Ru", "Ru", "Ru", "Ru", "Ru", "Ru", "Ru", "Ru", "Ru", "Ru", "Ru", "Ru", "Ru", "Ru", "Ru", "Ru", "Ru", "Ru", "Ru", "Ru", "Ru", "Ru", "Ru", "Ru", "Ru", "Ru"], "positions_A": [[3.778, 5.437, 19.773], [3.826, 7.454, 21.575], [3.823, 7.481, 17.905], [2.043, 8.412, 19.774], [2.052, 10.511, 21.53], [2.049, 10.509, 18.088], [7.41, 5.424, 19.77], [7.35, 7.444, 21.575], [7.328, 7.431, 17.903], [5.59, 8.466, 19.772], [5.595, 10.502, 21.573], [5.619, 10.489, 17.905], [-0.011, 0.014, 15.453], [2.545, 0.857, 15.462], [0.483, 2.621, 15.46], [-1.514, 4.378, 15.48], [5.049, 1.735, 15.452], [3.042, 3.528, 15.46], [1.029, 5.256, 15.452], [-0.505, 1.459, 13.388], [2.022, 2.335, 13.388], [0.0, 4.086, 13.388], [-2.022, 5.838, 13.388], [4.55, 3.211, 13.388], [2.528, 4.962, 13.388], [4.044, 0.584, 13.388], [0.0, 0.0, 11.241], [2.528, 0.876, 11.241], [0.505, 2.627, 11.241], [-1.517, 4.378, 11.241], [5.055, 1.751, 11.241], [3.033, 3.502, 11.241], [1.011, 5.254, 11.241], [-0.505, 1.459, 9.091], [2.022, 2.335, 9.091], [0.0, 4.086, 9.091], [-2.022, 5.838, 9.091], [4.55, 3.211, 9.091], [2.528, 4.962, 9.091], [4.044, 0.584, 9.091], [0.0, 0.0, 7.036], [2.528, 0.876, 7.036], [0.505, 2.627, 7.036], [-1.517, 4.378, 7.036], [5.055, 1.751, 7.036], [3.033, 3.502, 7.036], [1.011, 5.254, 7.036]]}}, {"contact_thickness": "6 planes", "contact_strains": [-0.0079, -0.0079], "area_A2": 43.38, "weight": 0.5, "values": {"electron_barrier_eV": 0.72, "hole_barrier_eV": 0.656, "work_function_of_slab_underside_eV": 5.202, "vacuum_level_change_on_adding_sheet_eV": -0.857, "rigid_work_of_separation_J_per_m2": 1.605, "spacing_between_outer_planes_A": 2.503}, "largest_force_eV_per_A": 0.037, "structure_from_learned_potential": {"cell_A": [[7.078, 0.0, 0.0], [-3.539, 6.129, 0.0], [0.0, 0.0, 30.781]], "symbols": ["Mo", "Te", "Te", "Mo", "Te", "Te", "Mo", "Te", "Te", "Mo", "Te", "Te", "Ru", "Ru", "Ru", "Ru", "Ru", "Ru", "Ru", "Ru", "Ru", "Ru", "Ru", "Ru", "Ru", "Ru", "Ru", "Ru", "Ru", "Ru", "Ru", "Ru", "Ru", "Ru", "Ru", "Ru", "Ru", "Ru", "Ru", "Ru", "Ru", "Ru", "Ru", "Ru", "Ru", "Ru", "Ru", "Ru", "Ru", "Ru", "Ru", "Ru", "Ru", "Ru"], "positions_A": [[0.527, 0.524, 21.98], [0.552, 2.645, 23.705], [0.549, 2.643, 20.282], [-1.277, 3.718, 21.977], [-1.216, 5.725, 23.776], [-1.23, 5.75, 20.099], [4.098, 0.597, 21.968], [4.108, 2.632, 23.776], [4.132, 2.632, 20.091], [2.398, 3.689, 21.974], [2.308, 5.693, 23.781], [2.3, 5.678, 20.088], [-0.005, -0.006, 17.606], [2.523, 0.867, 17.609], [0.51, 2.627, 17.651], [-1.514, 4.388, 17.607], [5.056, 1.763, 17.61], [3.045, 3.499, 17.604], [1.024, 5.249, 17.606], [-0.505, 1.459, 15.543], [2.022, 2.335, 15.543], [0.0, 4.086, 15.543], [-2.022, 5.838, 15.543], [4.55, 3.211, 15.543], [2.528, 4.962, 15.543], [4.044, 0.584, 15.543], [0.0, 0.0, 13.37], [2.528, 0.876, 13.37], [0.505, 2.627, 13.37], [-1.517, 4.378, 13.37], [5.055, 1.751, 13.37], [3.033, 3.502, 13.37], [1.011, 5.254, 13.37], [-0.505, 1.459, 11.237], [2.022, 2.335, 11.237], [0.0, 4.086, 11.237], [-2.022, 5.838, 11.237], [4.55, 3.211, 11.237], [2.528, 4.962, 11.237], [4.044, 0.584, 11.237], [0.0, 0.0, 9.066], [2.528, 0.876, 9.066], [0.505, 2.627, 9.066], [-1.517, 4.378, 9.066], [5.055, 1.751, 9.066], [3.033, 3.502, 9.066], [1.011, 5.254, 9.066], [-0.505, 1.459, 7.0], [2.022, 2.335, 7.0], [0.0, 4.086, 7.0], [-2.022, 5.838, 7.0], [4.55, 3.211, 7.0], [2.528, 4.962, 7.0], [4.044, 0.584, 7.0]]}, "structure_after_dft": {"cell_A": [[7.078, 0.0, 0.0], [-3.539, 6.129, 0.0], [0.0, 0.0, 30.781]], "symbols": ["Mo", "Te", "Te", "Mo", "Te", "Te", "Mo", "Te", "Te", "Mo", "Te", "Te", "Ru", "Ru", "Ru", "Ru", "Ru", "Ru", "Ru", "Ru", "Ru", "Ru", "Ru", "Ru", "Ru", "Ru", "Ru", "Ru", "Ru", "Ru", "Ru", "Ru", "Ru", "Ru", "Ru", "Ru", "Ru", "Ru", "Ru", "Ru", "Ru", "Ru", "Ru", "Ru", "Ru", "Ru", "Ru", "Ru", "Ru", "Ru", "Ru", "Ru", "Ru", "Ru"], "positions_A": [[0.52, 0.538, 21.921], [0.526, 2.634, 23.68], [0.524, 2.632, 20.234], [-1.286, 3.687, 21.92], [-1.239, 5.705, 23.724], [-1.238, 5.731, 20.057], [4.065, 0.59, 21.924], [4.068, 2.627, 23.722], [4.09, 2.611, 20.056], [2.344, 3.676, 21.918], [2.288, 5.698, 23.723], [2.264, 5.687, 20.056], [-0.008, -0.016, 17.591], [2.508, 0.87, 17.595], [0.507, 2.627, 17.622], [-1.527, 4.393, 17.592], [5.062, 1.772, 17.596], [3.052, 3.504, 17.592], [1.026, 5.239, 17.596], [-0.505, 1.459, 15.532], [2.022, 2.335, 15.532], [0.0, 4.086, 15.532], [-2.022, 5.838, 15.532], [4.55, 3.211, 15.532], [2.528, 4.962, 15.532], [4.044, 0.584, 15.532], [0.0, 0.0, 13.394], [2.528, 0.876, 13.394], [0.505, 2.627, 13.394], [-1.517, 4.378, 13.394], [5.055, 1.751, 13.394], [3.033, 3.502, 13.394], [1.011, 5.254, 13.394], [-0.505, 1.459, 11.229], [2.022, 2.335, 11.229], [0.0, 4.086, 11.229], [-2.022, 5.838, 11.229], [4.55, 3.211, 11.229], [2.528, 4.962, 11.229], [4.044, 0.584, 11.229], [0.0, 0.0, 9.094], [2.528, 0.876, 9.094], [0.505, 2.627, 9.094], [-1.517, 4.378, 9.094], [5.055, 1.751, 9.094], [3.033, 3.502, 9.094], [1.011, 5.254, 9.094], [-0.505, 1.459, 7.037], [2.022, 2.335, 7.037], [0.0, 4.086, 7.037], [-2.022, 5.838, 7.037], [4.55, 3.211, 7.037], [2.528, 4.962, 7.037], [4.044, 0.584, 7.037]]}}], "notes_on_the_results": {"notes": ["the sheet is chemically bound, by over 1 J/m², so mixed states may lie in its gap, and the barriers only say where the free sheet's edges would lie"]}, "run_times": ["starting structure from the learned potential PET-MAD, 2 runs (47 to 54 atoms): 29 to 45 s each on 16 vCPUs (AMD EPYC, Intel Xeon).", "r²SCAN+rVV10 relaxation in our DFT code, 2 runs (47 to 54 atoms): 180 to 374 s each on 16 vCPUs (AMD EPYC, Intel Xeon).", "r²SCAN+rVV10 single point in our DFT code, 2 runs (47 to 54 atoms): 143 to 182 s each on 16 vCPUs (AMD EPYC).", "r²SCAN+rVV10 single points on the whole and its two parts in our DFT code, 2 runs (47 to 54 atoms): 93 to 123 s each on 16 vCPUs (AMD EPYC)."]}